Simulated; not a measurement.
{"formula": "Sr3Sc2ZrAs6", "space_group": "C2/m", "property": "orbital make-up of the electronic states", "method": {"name": "r²SCAN+rVV10, with Löwdin's projections of the states", "program": "our DFT code", "known_error": "In our tests on 61 crystals, our DFT code and VASP agreed within 0.05 eV on a centre and 1 point on a share nine times in ten, but another choice of orbitals often changes a share by 10 to 60% of itself, and typically moves a centre by 0.1 eV, or by 0.3 for an early metal's d and 0.7 for a metal's p."}, "notes": ["Our DFT code projects the states on free atoms' orbitals, made orthogonal by Löwdin's method, and our own script averages over energy, so counts and shares are approximate.", "A shell's centre is the mean energy of the middle 80% of its filled states, over all its element's atoms, and its marks are the means around their 10% and 90% points. Its count includes its share of the bonds, so a formally empty shell has one too.", "Energies are from the Fermi level, and states are counted down to −17 eV. A shell may have gaps between its marks, so its centre is a mean and needn't be a level. Weight in a distant band can pull a mark far out, and the centre too.", "Densities of states are of both spins, and are converged to about 5%, except beside narrow peaks and in dips. Those at the Fermi level are averaged over about 0.1 eV, so beside a steep edge they take in its tail.", "The rest of the states lies in shells that aren't named, such as most elements' outer s, or in no orbital, as between the atoms. Most metals' empty p shells aren't projected on, so their neighbours' counts and shares take in part of that weight.", "The empty d shell of Sr is projected on for the shares, and not for the counts.", "The d shells of Sr and Sc are wide enough to take in part of the neighbours' states, so their weight in the filled states and at the Fermi level can be too high."], "structure": {"cell": {"a": 7.027, "b": 12.182, "c": 7.386, "beta": 108.54}, "sites": [["Sr", "2a", 0, 0, 0], ["Sr", "4g", 0, 0.3328, 0], ["Sc", "4h", 0, 0.1666, 0.5], ["Zr", "2d", 0, 0.5, 0.5], ["As", "4i", 0.239, 0, 0.7103], ["As", "8j", 0.2356, 0.3344, 0.7102]], "relaxed_in": "r²SCAN+rVV10", "starting_structure": "a calculated one from the Alexandria database"}, "values": {"filled_shells": {"Sc 3d": {"electrons_per_atom": 1.7, "centre_eV": null, "lower_mark_eV": null, "upper_mark_eV": -0.5}, "Zr 4d": {"electrons_per_atom": 2.7, "centre_eV": null, "lower_mark_eV": null, "upper_mark_eV": -1.0}, "As 4s": {"electrons_per_atom": 1.7, "centre_eV": -9.68, "lower_mark_eV": -10.3, "upper_mark_eV": -8.8}, "As 4p": {"electrons_per_atom": 4.3, "centre_eV": -1.56, "lower_mark_eV": -2.9, "upper_mark_eV": -0.4}}, "states_at_the_fermi_level_per_eV_per_atom": 0.41, "mean_states_per_eV_per_atom_in_ranges_from_the_fermi_level": {"−1.5 to 0 eV": 0.96, "−0.3 to 0 eV": 0.62, "0 to 0.3 eV": 0.31, "0 to 1.5 eV": 0.15}, "shares_at_the_fermi_level_percent": {"As 4p": 73, "Sr 4d": 13, "Sc 3d": 7, "Zr 4d": 4, "As 4s": 1, "the rest": 3}, "states_at_the_fermi_level_per_eV_per_atom_of_its_element": {"Sr 4d": 0.22, "Sc 3d": 0.17, "Zr 4d": 0.18, "As 4s": 0.006, "As 4p": 0.6}}, "ground_state": {"method": "r²SCAN+rVV10", "program": "our DFT code", "energy_above_hull_meV_per_atom": 89, "magnetic_order": "none"}, "notes_on_the_results": {"notes": ["Part of Sc 3d lies far down, among the s bands, which pull its lower mark down to −6.5 eV, and can pull its centre too, which comes out at −1.54 eV, so neither is given as a value.", "Part of Zr 4d lies far down, among the s bands, which pull its lower mark down to −7.2 eV, and can pull its centre too, which comes out at −2.14 eV, so neither is given as a value.", "Within 1.5 eV of the Fermi level the density of states, per eV and atom and averaged over about 0.1 eV, is highest (1.37) at −0.95 eV. It stays above half of that from −1.83 to −0.23 eV, which reaches beyond those 1.5 eV. Within 1.5 eV of the Fermi level it is lowest (0.042) at +0.90 eV."]}, "run_times": {"this_property": ["Our DFT code, r²SCAN+rVV10 single point with density of states, 2 runs (12 atoms, 180 k-points, 1,210-point k-mesh for the density of states): 60 to 62 s each on 16 vCPUs (AMD EPYC).", "Of these, the runs added for the analysis of the shells (methods run: r²SCAN+rVV10) used 16 vCPU-minutes.", "Of these, the runs added for the analysis of the Fermi level (methods run: r²SCAN+rVV10) used 17 vCPU-minutes.", "A calculation may also rest on runs that weren't added for it."]}}